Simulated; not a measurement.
{"material": "amorphous Ge₂₇Sb₁₈Te₅₅", "nominal_atomic_percent": {"Ge": 27.0, "Sb": 18.0, "Te": 55.0}, "how_its_cells_were_made": "A learned potential (a NEP) cooled 6 melts of about 100 atoms (starting temperature 1200 K) at 2.1 to 6.3 K/ps, under 0.3 GPa, and another, PET-MAD, annealed them. VASP, in r²SCAN+rVV10 without spin, then relaxed each glass's atoms and volume at 0 K. The melts were cooled under a load, which was chosen to bring six trial glasses near their measured densities. So fast a quench leaves more disorder than a real glass has, and the composition may really crystallise or unmix.", "cell": "Number 3 of 4. One cell's values scatter about the glass's.", "atoms_in_the_cell": {"Ge": 27, "Sb": 18, "Te": 55}, "structure": {"method": "A learned potential's quench, last relaxed in r²SCAN+rVV10 by our DFT code.", "cubic_cell_side_angstrom": 14.848, "positions_angstrom": {"Ge": [[9.01, 7.8, 12.87], [12.92, 7.14, 14.11], [12.74, 6.61, 5.66], [6.94, 2.4, 1.19], [8.18, 10.73, 4.99], [4.78, 11.78, 13.68], [9.57, 0.61, 3.5], [10.41, 11.71, 2.45], [1.93, 5.52, 12.78], [1.02, 4.76, 4.22], [13.76, 2.53, 13.18], [2.78, 1.75, 13.26], [3.1, 7.23, 6.26], [5.07, 14.38, 11.15], [11.01, 5.36, 4.25], [7.48, 5.43, 6.11], [13.72, 10.69, 11.94], [3.54, 9.48, 1.69], [4.03, 6.58, 4.03], [14.01, 1.57, 4.61], [9.76, 4.53, 0.13], [8.84, 14.01, 14.57], [1.06, 14.4, 10.77], [0.79, 7.56, 8.91], [12.11, 13.77, 8.84], [4.67, 3.15, 6.29], [4.74, 5.7, 9.12]], "Sb": [[14.8, 9.71, 7.22], [13.93, 12.24, 4.84], [9.74, 1.14, 12.8], [13.36, 3.51, 10.71], [2.08, 8.53, 12.92], [8.66, 12.53, 10.67], [9.82, 8.09, 1.74], [8.03, 8.67, 9.19], [1.14, 1.64, 6.44], [3.52, 13.14, 5.8], [2.39, 11.44, 9.77], [11.82, 7.2, 9.76], [4.54, 3.98, 1.06], [7.01, 14.28, 7.2], [8.5, 4.58, 10.46], [10.84, 3.52, 6.82], [2.52, 13.27, 2.97], [13.59, 10.64, 0.69]], "Te": [[8.97, 3.4, 2.57], [0.2, 7.36, 4.71], [3.07, 8.62, 10.0], [10.13, 12.75, 4.77], [7.66, 2.94, 13.53], [7.65, 11.86, 13.62], [5.17, 11.83, 10.44], [11.23, 13.41, 0.69], [7.36, 14.66, 1.8], [8.01, 1.52, 5.57], [0.24, 0.24, 13.29], [2.71, 1.89, 1.24], [7.83, 6.66, 0.3], [0.08, 4.55, 14.44], [1.1, 10.88, 3.28], [5.78, 7.37, 7.11], [13.85, 11.5, 9.32], [2.37, 5.95, 2.09], [12.0, 8.7, 7.1], [9.36, 6.27, 8.29], [7.49, 0.33, 10.5], [0.72, 13.74, 6.89], [14.23, 8.06, 11.3], [11.84, 5.97, 1.64], [3.06, 10.57, 6.88], [9.28, 12.74, 7.85], [3.29, 1.5, 4.63], [10.73, 5.72, 12.27], [9.07, 7.2, 4.62], [1.46, 11.46, 12.73], [14.06, 1.05, 9.4], [13.76, 3.56, 3.01], [11.25, 9.44, 14.22], [2.79, 4.77, 7.31], [5.43, 8.65, 3.39], [8.08, 10.6, 2.19], [12.31, 9.97, 3.13], [1.3, 4.18, 10.57], [5.68, 4.5, 4.19], [14.02, 14.4, 2.96], [13.38, 4.71, 7.38], [4.37, 4.34, 13.06], [11.68, 2.11, 14.76], [4.73, 11.94, 1.7], [3.23, 1.19, 10.22], [4.74, 14.73, 13.7], [0.25, 8.27, 0.59], [6.8, 7.23, 11.27], [11.77, 1.04, 5.89], [11.28, 13.42, 11.43], [10.4, 9.53, 10.57], [10.37, 2.5, 9.53], [6.27, 3.51, 8.68], [4.68, 8.78, 14.12], [6.32, 12.74, 4.88]]}}, "density": {"method": "The volume that VASP's r²SCAN+rVV10 gave after the learned potential's quench.", "known_error": "It was about 4% under the measured density in 32 chalcogenide glasses and films.", "g_per_cm3": 5.67}, "thermal_conductivity": {"method": "Calculated by the harmonic theory of Allen and Feldman, in r²SCAN+rVV10 without spin, by our plane-wave PAW DFT code. That relaxed the cell's atoms again at its volume, to 0.003 eV/Å, and found its force constants by perturbation theory, at 300 eV and Γ. They were interpolated to 4×4×4 wavevectors. The long-ranged forces of the Born charges are left out in this cell, where the filled and empty levels at that k-point, which may be a defect's, lie within 0.5 eV, and the levels there are smeared by 0.05 eV. A mode's diffusivity sums its couplings to the others by the heat flux, and we gave that sum's delta function a Gaussian's standard deviation of 0.3 meV, which is four spacings of the lower half of the modes. The modes have Bose–Einstein statistics, and the structure is frozen at every temperature. Anharmonicity, the long free paths of sound waves, any electrons' heat and a film's interfaces are left out.", "known_error": "It usually reads low, and it failed its check on changes. For about 35 chalcogenide glasses and films at room temperature, it gave a median of about 0.75 of the measured value, and 0.6 to 1.15 for eight in ten. Most bulk selenides read about 0.7, as did Ge₂Sb₂Te₅, the best-measured film, while one laboratory's films and two Te-rich glasses mostly read high. It followed the changes among bulk Ge–Ga–Se glasses, but among like tellurides it did worse than assuming none. Other temperatures are unchecked, and many such glasses soften or crystallise below 600 K.", "at_300_k_w_per_m_k": 0.164, "along_x_y_and_z_at_300_k_w_per_m_k": [0.173, 0.147, 0.172], "by_temperature_w_per_m_k": {"100 K": 0.153, "150 K": 0.16, "200 K": 0.162, "250 K": 0.163, "300 K": 0.164, "400 K": 0.165, "500 K": 0.165, "600 K": 0.165}}, "notes_on_the_results": {"remarks": ["4 of the 6 melts showed Bragg peaks at first, and ended amorphous only when cooled again, faster.", "2 of the 6 melts ended with crystallites or stacked layers, and are left out."]}, "run_times": ["r²SCAN+rVV10 relaxation, perturbation theory and Allen–Feldman sums in our DFT code (100 atoms): 2,877 s on 16 vCPUs (AMD EPYC)."]}